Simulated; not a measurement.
{"formula": "Y3ReO7", "space_group": "C222_1", "property": "dielectric response", "method": {"name": "r²SCAN finite displacements for the vibrations and the Born charges, by forces and Berry phases, and HSE06 perturbation theory for the electronic permittivity, at 0 K, in its magnetic order", "program": "dft", "known_error": "In our tests of this method on magnetic insulators in which HSE06 gave a value, most of them with a U, the electronic permittivity was typically 5% from the measured one (12 crystals, whose mean errors reached 10%), and the static one typically 7% (15, many measured at room temperature, whose mean errors reached 21%), but no tested crystal had a moment on a 4d or 5d metal."}, "notes": ["Perturbation theory here doesn't take r²SCAN with spin, so the electronic permittivity is HSE06's, on the same structure.", "The indices and the reflectance, at normal incidence, hold well below the gap and above the vibrations, and the polarisability is by Clausius and Mossotti's relation. A single permittivity is a mean over directions, and the single index and the reflectance follow from the mean electronic permittivity. The principal indices are listed lowest first, and the birefringence is their spread.", "Tensors have x along a and y in the plane of a and b, and a Born tensor is that of the atom at its site's listed position, with a row for each direction of the field. An element's sites are numbered in the structure's order.", "The listed frequencies are harmonic, at Γ and transverse, with each degenerate set given once. Stability away from Γ wasn't calculated.", "The static permittivity is for a cell that keeps its shape, so it leaves out any part from a piezoelectric strain.", "The values leave out spin–orbit coupling.", "The remaining notes are on the crystal's structure and ground state.", "The magnetic orders were compared without spin–orbit coupling, which is strong on Re, and can change which is lowest.", "r²SCAN can choose the wrong magnetic order, or give one to a crystal that really has none."], "caution": "Some of these results are doubtful; see the notes after them.", "values": {"static_permittivity": 19.7, "electronic_permittivity": 4.34, "ionic_permittivity": 15.4, "refractive_index": 2.08, "principal_refractive_indices": [2.07, 2.083, 2.093], "birefringence": 0.023, "reflectance_below_the_gap": 0.123, "electronic_polarisability_Å3_per_formula_unit": 18.2, "static_permittivity_tensor": [[22.3, 0, 0], [0, 22.3, 0], [0, 0, 14.4]], "electronic_permittivity_tensor": [[4.34, 0, 0], [0, 4.38, 0], [0, 0, 4.28]], "born_charges_e": [{"site": "Y1", "mean": 3.76, "tensor": [[3.89, 0, 0], [0, 3.33, 0.03], [0, 0.01, 4.06]]}, {"site": "Y2", "mean": 4.04, "tensor": [[3.93, -0.35, -0.26], [-0.05, 4.55, 0.05], [-0.09, -0.07, 3.64]]}, {"site": "Re", "mean": 6.08, "tensor": [[6.56, 0, 0], [0, 6.45, 0.26], [0, 1.1, 5.23]]}, {"site": "O1", "mean": -2.58, "tensor": [[-2.87, 0, 0.18], [0, -2.45, 0], [0.2, 0, -2.44]]}, {"site": "O2", "mean": -2.47, "tensor": [[-1.32, 0, 0.05], [0, -1.85, 0], [0.08, 0, -4.24]]}, {"site": "O3", "mean": -2.65, "tensor": [[-2.85, 0, 0.2], [0, -2.77, 0], [0.13, 0, -2.31]]}, {"site": "O4", "mean": -2.5, "tensor": [[-2.62, 1.46, -0.29], [1.37, -3.04, 0.3], [-0.39, 0.4, -1.86]]}, {"site": "O5", "mean": -2.61, "tensor": [[-3.02, 0.87, 0.11], [0.93, -2.87, -0.16], [0.3, -0.3, -1.93]]}], "infrared_active_frequencies_cm-1": [92, 104, 106, 121, 123, 130, 145, 157, 161, 175, 185, 185, 197, 220, 228, 234, 238, 243, 272, 280, 288, 296, 298, 310, 311, 330, 343, 355, 357, 372, 381, 385, 394, 394, 427, 433, 451, 466, 483, 491, 514, 524, 568, 605, 651, 661, 705, 708, 809], "permittivity_that_each_adds": [0.03, 0.06, 0.16, 0.18, 1.61, 0.11, 0.0, 1.44, 0.01, 0.01, 2.09, 0.01, 0.04, 0.67, 0.03, 0.0, 0.43, 0.01, 0.95, 0.21, 0.02, 0.91, 0.1, 0.05, 2.25, 0.15, 0.22, 0.01, 0.27, 0.42, 0.07, 1.03, 0.09, 0.1, 0.37, 0.18, 0.01, 0.08, 0.06, 0.15, 0.02, 0.18, 0.1, 0.11, 0.15, 0.14, 0.03, 0.0, 0.0], "other_optical_frequencies_cm-1": [115, 120, 170, 174, 237, 301, 311, 332, 348, 418, 433, 542, 560, 784], "highest_polar_longitudinal_frequency_cm-1": 813}, "structure": {"cell": {"a": 7.478, "b": 10.467, "c": 7.395}, "sites": [["Y", "4a", 0.0379, 0, 0], ["Y", "8c", 0.2321, 0.2676, 0.7569], ["Re", "4a", 0.502, 0, 0], ["O", "4b", 0, 0.13, 0.25], ["O", "4b", 0, 0.5727, 0.25], ["O", "4b", 0, 0.8631, 0.25], ["O", "8c", 0.1748, 0.3705, 0.038], ["O", "8c", 0.2029, 0.378, 0.4762]], "relaxed_in": "r²SCAN", "starting_structure": "a calculated one from the Materials Cloud three-dimensional crystals database, as copied in the data set Massive Atomic Diversity"}, "ground_state": {"method": "r²SCAN", "program": "dft", "energy_above_hull_meV_per_atom": 24, "magnetic_order": "antiferromagnetic"}, "notes_on_the_results": {"notes": ["Of the 15.4 that the ions add to the mean permittivity, 2.25 comes from the vibration at 311 cm⁻¹ (kinetic energy 75% O and 24% Y), 2.09 from that at 185 cm⁻¹ (50% Y, 29% O and 21% Re) and 1.61 from that at 123 cm⁻¹ (74% O and 18% Y). The lowest vibration that adds 0.1 or more is at 106 cm⁻¹ (79% Y and 14% Re), and adds 0.16. The polar vibrations' mean frequency, weighted by what each adds and taken over inverse squares, is 206 cm⁻¹.", "The lowest optical vibration's kinetic energy is 56% O and 41% Y, and the highest one's 100% O.", "Where the gap without exact exchange is narrow or closed, as it is here, HSE06's electronic permittivity can be far off.", "Whether it has a gap depends on its magnetic state, since it is a metal in at least one other that was tried.", "For comparison, the crystal was relaxed again and calculated wholly in PBEsol, with a U of 2.5 eV on Re. Its volume there is 1.5% smaller. Its gap on the k-mesh is then 0.90 eV. That gives a mean electronic permittivity of 5.17 and a static one of 20.3, with the lowest vibration at 89 cm⁻¹. That relaxation, and any run in PBEsol with phonons or Berry phases, count in this record's times, but not in its values.", "The remaining notes are on the crystal's structure and ground state.", "Without a U, the gap in r²SCAN of a compound with moments on an open d shell can be several times too narrow."]}, "run_times": {"this_property": ["r²SCAN finite-difference Γ-point phonons with their ground state (22 atoms, 128 k-points, spin-polarised): 56 min on 16 vCPUs (Intel Xeon).", "r²SCAN single point with Berry-phase polarisation, 37 runs (22 atoms, 180 k-points, spin-polarised): 34 s to 2.3 min each on 16 vCPUs, summing to 48 min.", "HSE06 single point (22 atoms, 32 k-points, spin-polarised): 95 s on 16 vCPUs (Intel Xeon).", "HSE06 DFPT permittivity and Born charges with their ground state (22 atoms, 32 k-points, further k-points of its own for the field's response, spin-polarised): 17 min on 32 vCPUs (Intel Xeon).", "PBEsol+U single point, 4 runs (22 atoms, spin-polarised): from 15 s (16 k-points, light settings) to 39 s (36 k-points) on 4 vCPUs (Intel Xeon), summing to 1.7 min.", "PBEsol+U single point (22 atoms, 128 k-points, spin-polarised): 28 s on 16 vCPUs (Intel Xeon).", "PBEsol+U search for the lowest filling of the orbitals, 2 runs (22 atoms, 8 k-points, spin-polarised, light settings): 14 to 86 s each on 4 vCPUs (Intel Xeon).", "PBEsol+U relaxation (22 atoms, 60 k-points, spin-polarised, 6 steps): 21 s on 16 vCPUs (AMD EPYC).", "PBEsol+U single point with band energies, 2 runs (22 atoms, 128 k-points, spin-polarised): 35 s (bands at 10 k-points) and 87 s (bands at 144 k-points) on 16 vCPUs (Intel Xeon).", "PBEsol+U DFPT Γ-point phonons, permittivity and Born charges with their ground state (22 atoms, 72 k-points, further k-points of its own for the field's response, spin-polarised): 6.0 min on 16 vCPUs (Intel Xeon).", "Together these used 40 vCPU-hours."]}}